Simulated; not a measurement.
{"series": "Core levels of the products of the adsorption of HBr on the bare nonpolar faces of hexagonal semiconductors", "what_changes": "the compound", "about": "These values are gathered from the members' own records, and the series may have further members that aren't given here. A pair of members is compared in the methods that have both. The methods disagree on it if two put it in opposite orders, each by more than any stated margin, and it's otherwise too close to tell if one is within that margin. Signs are counted likewise. A percentage is null where the mean size is within the margin. Agreement between methods doesn't show that they're right.", "quantities": [{"quantity": "Br 3d5/2 binding energy from the clean face's vacuum level, in eV", "methods_and_checks": ["Plane-wave PAW DFT in VASP 6.6.1, as the difference of total energies with and without a core hole, corrected on a surface for the hole's periodic images. Each functional takes the same structure, which r²SCAN+rVV10 in our DFT code relaxed, mostly from a learned potential's proposal. Each element's binding energies are tied to one measured line, so the functionals' agreement on their size shows little, and it's their changes between members that test them. The runs have a frozen core, and on our test molecules r²SCAN's 2p shifts of Al, Si, P and S were on average 6 to 7% larger than all-electron PySCF's, by up to 0.6 eV, and some metals' were off by as large a share or more. A small shift whose initial- and final-state parts nearly cancel can be off by a larger one. A member with unlike atoms of an element gives the sort that its note names. Unless the quantity names an element, that atom can be of another element from one member to the next, as the one that binds comes first. Outside metals each face has its own zero, its vacuum level, so a change of binding energy between faces includes that of their potentials, and spectra wouldn't show it as it stands. Members can differ in their site and coverage, and their own records have the known errors."], "members": [{"member": "bare 4H-SiC(11-20)", "note": "3d5/2 of Br, bonded to Si of the surface; its own record has a doubt; its sort is unchecked against measurements", "r²SCAN": 74.16, "HSE06": 74.13, "PBEsol": 74.22}, {"member": "bare AlN(10-10)", "note": "3d5/2 of Br, bonded to Al of the surface; its sort is unchecked against measurements", "r²SCAN": 73.64, "HSE06": 73.6, "PBEsol": 73.71}, {"member": "bare GaN(10-10)", "note": "3d5/2 of Br, bonded to Ga of the surface; its sort is unchecked against measurements", "r²SCAN": 73.7, "HSE06": 73.66, "PBEsol": 73.76}, {"member": "bare wurtzite ZnO(10-10)", "note": "3d5/2 of Br, bonded to 2 Zn of the surface; its sort is unchecked against measurements", "r²SCAN": 74.15, "HSE06": 74.15, "PBEsol": 74.19}], "agreement": {"margin": 0.1, "all methods": {"on_each_member's_sign": {"agree": 4, "disagree": 0}, "on_each_pair's_order": {"agree": 4, "disagree": 0, "too_close_to_tell": 2}}, "HSE06 against r²SCAN": {"on_each_member's_sign": {"agree": 4, "disagree": 0}, "on_each_pair's_order": {"agree": 4, "disagree": 0, "too_close_to_tell": 2}, "mean_difference": -0.0275, "mean_absolute_difference_as_percent_of_the_mean_size": 0.0, "mean_absolute_difference_in_changes_between_members_as_percent_of_their_mean_size": 6.5}, "PBEsol against r²SCAN": {"on_each_member's_sign": {"agree": 4, "disagree": 0}, "on_each_pair's_order": {"agree": 4, "disagree": 0, "too_close_to_tell": 2}, "mean_difference": 0.0575, "mean_absolute_difference_as_percent_of_the_mean_size": 0.1, "mean_absolute_difference_in_changes_between_members_as_percent_of_their_mean_size": 4.5}}}, {"quantity": "shift from free HBr's Br bonded to H, in eV", "methods_and_checks": ["Plane-wave PAW DFT in VASP 6.6.1, as the difference of total energies with and without a core hole, corrected on a surface for the hole's periodic images. Each functional takes the same structure, which r²SCAN+rVV10 in our DFT code relaxed, mostly from a learned potential's proposal. Each element's binding energies are tied to one measured line, so the functionals' agreement on their size shows little, and it's their changes between members that test them. The runs have a frozen core, and on our test molecules r²SCAN's 2p shifts of Al, Si, P and S were on average 6 to 7% larger than all-electron PySCF's, by up to 0.6 eV, and some metals' were off by as large a share or more. A small shift whose initial- and final-state parts nearly cancel can be off by a larger one. A member with unlike atoms of an element gives the sort that its note names. Unless the quantity names an element, that atom can be of another element from one member to the next, as the one that binds comes first. Outside metals each face has its own zero, its vacuum level, so a change of binding energy between faces includes that of their potentials, and spectra wouldn't show it as it stands. Members can differ in their site and coverage, and their own records have the known errors."], "members": [{"member": "bare 4H-SiC(11-20)", "note": "3d5/2 of Br, bonded to Si of the surface; counted from free HBr's Br bonded to H; its own record has a doubt; its sort is unchecked against measurements", "r²SCAN": -3.2, "HSE06": -3.23, "PBEsol": -3.14}, {"member": "bare AlN(10-10)", "note": "3d5/2 of Br, bonded to Al of the surface; counted from free HBr's Br bonded to H; its sort is unchecked against measurements", "r²SCAN": -3.72, "HSE06": -3.76, "PBEsol": -3.65}, {"member": "bare GaN(10-10)", "note": "3d5/2 of Br, bonded to Ga of the surface; counted from free HBr's Br bonded to H; its sort is unchecked against measurements", "r²SCAN": -3.66, "HSE06": -3.7, "PBEsol": -3.6}, {"member": "bare wurtzite ZnO(10-10)", "note": "3d5/2 of Br, bonded to 2 Zn of the surface; counted from free HBr's Br bonded to H; its sort is unchecked against measurements", "r²SCAN": -3.21, "HSE06": -3.21, "PBEsol": -3.17}], "agreement": {"margin": 0.1, "all methods": {"on_each_member's_sign": {"agree": 4, "disagree": 0}, "on_each_pair's_order": {"agree": 4, "disagree": 0, "too_close_to_tell": 2}}, "HSE06 against r²SCAN": {"on_each_member's_sign": {"agree": 4, "disagree": 0}, "on_each_pair's_order": {"agree": 4, "disagree": 0, "too_close_to_tell": 2}, "mean_difference": -0.0275, "mean_absolute_difference_as_percent_of_the_mean_size": 0.8, "mean_absolute_difference_in_changes_between_members_as_percent_of_their_mean_size": 6.5}, "PBEsol against r²SCAN": {"on_each_member's_sign": {"agree": 4, "disagree": 0}, "on_each_pair's_order": {"agree": 4, "disagree": 0, "too_close_to_tell": 2}, "mean_difference": 0.0575, "mean_absolute_difference_as_percent_of_the_mean_size": 1.7, "mean_absolute_difference_in_changes_between_members_as_percent_of_their_mean_size": 4.5}}}, {"quantity": "shift from the substrate's own line, of a surface atom that the species has changed, in eV", "methods_and_checks": ["Plane-wave PAW DFT in VASP 6.6.1, as the difference of total energies with and without a core hole, corrected on a surface for the hole's periodic images. Each functional takes the same structure, which r²SCAN+rVV10 in our DFT code relaxed, mostly from a learned potential's proposal. Each element's binding energies are tied to one measured line, so the functionals' agreement on their size shows little, and it's their changes between members that test them. The runs have a frozen core, and on our test molecules r²SCAN's 2p shifts of Al, Si, P and S were on average 6 to 7% larger than all-electron PySCF's, by up to 0.6 eV, and some metals' were off by as large a share or more. A small shift whose initial- and final-state parts nearly cancel can be off by a larger one. A member with unlike atoms of an element gives the sort that its note names. Unless the quantity names an element, that atom can be of another element from one member to the next, as the one that binds comes first. Outside metals each face has its own zero, its vacuum level, so a change of binding energy between faces includes that of their potentials, and spectra wouldn't show it as it stands. Members can differ in their site and coverage, and their own records have the known errors."], "members": [{"member": "bare 4H-SiC(11-20)", "note": "2p3/2 of surface Si bonded to 3 C, and to Br of the species; its own record has a doubt; its sort is unchecked against measurements", "r²SCAN": 0.02, "HSE06": 0.03, "PBEsol": 0.01}, {"member": "bare AlN(10-10)", "note": "2p3/2 of surface Al bonded to 3 N, and to Br of the species; its sort is unchecked against measurements", "r²SCAN": 0.79, "HSE06": 0.81, "PBEsol": 0.73}, {"member": "bare GaN(10-10)", "note": "2p3/2 of surface Ga bonded to 3 N, and to Br of the species; its sort is unchecked against measurements", "r²SCAN": 0.59, "HSE06": 0.63, "PBEsol": 0.55}, {"member": "bare wurtzite ZnO(10-10)", "note": "2p3/2 of surface Zn bonded to 3 O, and to Br of the species; the mean of 1 at 0.33 and 1 at 0.88 in r²SCAN; its sort is unchecked against measurements", "r²SCAN": 0.61, "HSE06": 0.62, "PBEsol": 0.58}], "agreement": {"margin": 0.1, "all methods": {"on_each_member's_sign": {"agree": 3, "disagree": 0, "too_close_to_tell": 1}, "on_each_pair's_order": {"agree": 5, "disagree": 0, "too_close_to_tell": 1}}, "HSE06 against r²SCAN": {"on_each_member's_sign": {"agree": 3, "disagree": 0, "too_close_to_tell": 1}, "on_each_pair's_order": {"agree": 5, "disagree": 0, "too_close_to_tell": 1}, "mean_difference": 0.02, "mean_absolute_difference_as_percent_of_the_mean_size": 4.0, "mean_absolute_difference_in_changes_between_members_as_percent_of_their_mean_size": 4.3}, "PBEsol against r²SCAN": {"on_each_member's_sign": {"agree": 3, "disagree": 0, "too_close_to_tell": 1}, "on_each_pair's_order": {"agree": 5, "disagree": 0, "too_close_to_tell": 1}, "mean_difference": -0.035, "mean_absolute_difference_as_percent_of_the_mean_size": 7.0, "mean_absolute_difference_in_changes_between_members_as_percent_of_their_mean_size": 6.9}}}]}